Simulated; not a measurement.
{"formula": "Bi4Ge3O12", "space_group": "I-43d", "property": "relaxed structure and ground state", "method": {"name": "rev-vdW-DF2", "program": "VASP 6.6.1", "in_general": "The crystal is relaxed with density functional theory in VASP, a plane-wave PAW code, using rev-vdW-DF2, a nonlocal van der Waals functional, with spin. DFT starts from a learned potential's guess (PET-MAD or PET-OMat) where that lies near the starting structure, and from the starting structure too where the guess goes far. A few collinear magnetic orders are tried wherever a moment survives, and the relaxation keeps the starting symmetry unless such an order lowers it. All this is at 0 K, for perfectly ordered crystals, without zero-point energy, spin–orbit coupling or a Hubbard U. VASP gives the energies, forces and stresses, and our own optimiser moves the atoms and the cell, with the stress corrected for the finite cutoff.", "caveats": ["Spin–orbit coupling, which is left out, may narrow this gap. In our tests on 266 insulators with bismuth, pooled over methods from PBE and r²SCAN to hybrids and G₀W₀, it took 0.45 eV off the gap in the median, and up to 1.7."]}, "structure": {"cell": {"a": 10.557}, "sites": [["Bi", "16c", 0.0846, 0.0846, 0.0846], ["Ge", "12a", 0.375, 0, 0.25], ["O", "48e", 0.0401, 0.1253, 0.6774]], "relaxed_in": "rev-vdW-DF2", "starting_structure": "a measured one from the Crystallography Open Database", "before_relaxation": {"space_group": "I-43d", "cell": {"a": 10.524}, "sites": [["Bi", "16c", 0.0875, 0.0875, 0.0875], ["Ge", "12a", 0.375, 0, 0.25], ["O", "48e", 0.0377, 0.1233, 0.6805]]}}, "values": {"volume_Å3_per_atom": 15.48, "density_g_per_cm3": 7.03, "formation_energy_eV_per_atom": -1.576, "band_gap_eV": 3.55, "least_direct_gap_eV": 3.59, "magnetic_order": "none"}, "measured": ["Measured at an unlisted temperature: a = 10.524 Å (Kristallografiya 35, 361, 1990; COD 1536787). The relaxed volume is 0.9% larger. In the measured cell, the relaxed fractional coordinates put every atom within 0.06 Å of its measured place."], "notes_on_the_results": {"notes": ["Relaxed Bi₄Ge₃O₁₂: space group I-43d, 38 atoms in the primitive cell, 15.48 Å³ per atom, 7.03 g/cm³", "Neighbours: Bi has 6 O (3 at 2.21 and 3 at 2.58 Å). Ge has 4 O at 1.77 Å [GeO₄ tetrahedron, angles 105 to 119°]. O has 1 Ge at 1.77 Å and 2 Bi at 2.21 and 2.58 Å. The shortest Bi–Ge distance is 3.64 Å and Bi–Bi 3.92 Å.", "Formation energy: −1.576 eV per atom, from rhombohedral Bi (space group R-3m), Ge (space group Fd-3m) and O₂ molecules.", "Magnetism: no moments survive from a start with parallel spins.", "Band gap (rev-vdW-DF2): 3.55 eV, indirect, from H to a point near k = (0.73, 0.07, 0). At their nearest, the two edges' k-points lie 0.16 Å⁻¹ apart. The least direct gap is 3.59 eV, at a point near k = (0.8, 0, 0). Spin–orbit coupling, which is left out, may narrow this gap. In our tests on 266 insulators with bismuth, pooled over methods from PBE and r²SCAN to hybrids and G₀W₀, it took 0.45 eV off the gap in the median, and up to 1.7. Here k is in the reciprocal axes of the conventional cell."]}, "run_times": {"this_calculation": ["The learned potential PET-MAD, first guess at the structure, which DFT may not use (38 atoms): 11 s on 4 vCPUs (AMD EPYC).", "VASP, rev-vdW-DF2 single point, 2 runs (38 atoms): 3.1 min (2×2×2 k-mesh, spin-polarised, light settings) and 4.1 min (32 k-points) on 32 vCPUs (AMD EPYC).", "The learned potential PET-OMat, finite-difference Hessian to precondition DFT's relaxation (38 atoms): 9 s on 4 vCPUs (AMD EPYC).", "VASP, rev-vdW-DF2 relaxation (38 atoms, 2×2×2 k-mesh, 4 steps): 5.5 min on 32 vCPUs (Intel Xeon).", "VASP, rev-vdW-DF2 single point with band energies (38 atoms, 3×3×3 k-mesh, bands at 34 k-points): 10 min on 32 vCPUs (AMD EPYC).", "Together these used 12 vCPU-hours."]}}